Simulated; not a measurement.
{"formula": "CaAu2F8", "space_group": "I422", "property": "phonon spectrum", "method": {"name": "harmonic phonons by finite displacements in r²SCAN", "program": "The DFT code for the forces and phonopy 4.13 for the dynamical matrices, with our own scripts for the force constants, their interpolation and the sums", "known_error": "In our tests of r²SCAN on insulators without moments, the highest optical frequency at Γ, without any longitudinal shift, was typically 1.3% from the measured one (91 crystals) and the entropy at 298 K 1.2% (62), with nine in ten within about 6 and 4%, but one soft polar mode was 30% too low. Those tests had phonopy's usual interpolation, and not this one, which hasn't been tested against measurement. It's least sure for the softest sound waves, which it can make too stiff or too soft, and so for the displacements, above all in layers, chains or molecules."}, "notes": ["The force constants are from frozen waves at 4 distinct wavevectors, on a superlattice that is at least 11 Å across.", "The LO–TO splitting is from Born charges and ε∞ found by perturbation theory with r²SCAN.", "The optical frequencies at Γ are without the shift of the longitudinal modes.", "The sums over the modes are given whether or not the crystal survives to each temperature, and leave out anharmonicity and thermal expansion.", "An instability between the calculated wavevectors could be missed, as could a weak one to a uniform strain.", "The Debye temperature is that of a Debye spectrum with the same mean frequency, and can lie far from the usual one, which rests on the sound waves.", "Wavevectors q are in the reciprocal axes of the conventional cell.", "The values leave out spin–orbit coupling.", "The remaining notes are on the crystal's structure and ground state.", "In our tests on compounds of Rh, Ir, Pd, Pt or Au with oxygen or a halogen, the gap in r²SCAN was typically 30 to 50% narrower than HSE06's, which may itself be too wide."], "caution": "The crystal's structure or ground state is in some doubt; see the notes after the results.", "structure": {"cell": {"a": 5.62, "c": 10.505}, "sites": [["Ca", "2a", 0, 0, 0], ["Au", "4d", 0, 0.5, 0.25], ["F", "16k", 0.1642, 0.3173, 0.8793]], "relaxed_in": "r²SCAN", "starting_structure": "a calculated one, made by putting other elements into a structure from the Materials Project or the Crystallography Open Database and relaxing it with the learned potential PET-OMat"}, "values": {"has_imaginary_modes": false, "highest_frequency_cm-1": 634, "optical_frequencies_at_gamma_cm-1": [53, 94, 94, 109, 109, 138, 163, 163, 164, 188, 188, 207, 228, 235, 238, 242, 253, 253, 269, 282, 284, 284, 549, 549, 568, 570, 570, 573, 579, 583], "highest_longitudinal_frequency_at_gamma_cm-1": 631, "frequencies_at_zone_boundary_cm-1": {"q = (1/2, 0, 1/2)": [41, 52, 63, 74, 78, 79, 99, 118, 132, 134, 160, 165, 191, 210, 213, 226, 227, 258, 259, 260, 261, 269, 269, 280, 298, 543, 545, 567, 567, 579, 580, 599, 611], "q = (1/2, 1/2, 0)": [46, 58, 63, 65, 79, 89, 99, 109, 119, 162, 168, 168, 176, 206, 212, 239, 242, 251, 256, 260, 262, 263, 271, 275, 299, 537, 555, 570, 570, 575, 580, 590, 603], "q = (0, 0, 1)": [52, 52, 63, 71, 71, 75, 98, 98, 135, 138, 138, 189, 219, 224, 225, 225, 229, 250, 253, 255, 262, 262, 268, 268, 306, 538, 538, 575, 576, 580, 588, 588, 634]}, "dispersion_cm-1": {"(ζ, 0, 0)": {"ζ = 0": [0, 0, 0, 53, 94, 97, 109, 109, 138, 163, 164, 164, 188, 197, 207, 228, 235, 238, 242, 253, 260, 269, 282, 284, 319, 549, 549, 568, 570, 573, 579, 583, 611], "ζ = 1/2*": [50, 54, 60, 74, 75, 79, 106, 107, 133, 136, 159, 174, 192, 204, 206, 228, 236, 248, 258, 259, 265, 272, 273, 276, 298, 540, 542, 564, 576, 580, 589, 595, 604], "ζ = 1": [52, 52, 63, 71, 71, 75, 98, 98, 135, 138, 138, 189, 219, 224, 225, 225, 229, 250, 253, 255, 262, 262, 268, 268, 306, 538, 538, 575, 576, 580, 588, 588, 634]}, "(ζ, ζ, 0)": {"ζ = 0": [0, 0, 0, 53, 94, 97, 109, 109, 138, 163, 164, 164, 188, 197, 207, 228, 235, 238, 242, 253, 260, 269, 282, 284, 319, 549, 549, 568, 570, 573, 579, 583, 611], "ζ = 1/4*": [28, 38, 60, 63, 82, 87, 109, 113, 125, 153, 160, 170, 188, 203, 210, 232, 233, 245, 249, 257, 263, 267, 277, 280, 308, 539, 552, 570, 571, 579, 582, 583, 607], "ζ = 1/2": [46, 58, 63, 65, 79, 89, 99, 109, 119, 162, 168, 168, 176, 206, 212, 239, 242, 251, 256, 260, 262, 263, 271, 275, 299, 537, 555, 570, 570, 575, 580, 590, 603]}, "(0, 0, ζ)": {"ζ = 0": [0, 0, 0, 53, 94, 94, 109, 109, 138, 163, 163, 169, 188, 188, 207, 228, 238, 238, 253, 253, 269, 282, 284, 284, 289, 549, 549, 568, 570, 570, 579, 583, 631], "ζ = 1/2*": [28, 32, 51, 59, 86, 88, 97, 111, 137, 139, 150, 180, 204, 213, 217, 217, 241, 246, 254, 257, 261, 264, 275, 281, 301, 541, 542, 570, 577, 579, 582, 583, 632], "ζ = 1": [52, 52, 63, 71, 71, 75, 98, 98, 135, 138, 138, 189, 219, 224, 225, 225, 229, 250, 253, 255, 262, 262, 268, 268, 306, 538, 538, 575, 576, 580, 588, 588, 634]}}, "density_of_states": {"bin_width_cm-1": 40, "percent_of_modes": [2, 13, 10, 8, 7, 12, 20, 4, 0, 0, 0, 0, 0, 6, 15, 3]}, "mean_frequency_cm-1": 273, "mean_frequency_by_element_cm-1": {"Ca": 208, "Au": 147, "F": 313}, "debye_temperature_of_the_mean_frequency_K": 524, "widest_gap_cm-1": 217, "branch_groups": [{"branches": 25, "range_cm-1": [0, 319], "kinetic_energy_percent": {"F": 67, "Au": 21, "Ca": 12}}, {"branches": 2, "range_cm-1": [536, 555], "kinetic_energy_percent": {"F": 99}}, {"branches": 6, "range_cm-1": [564, 634], "kinetic_energy_percent": {"F": 89, "Au": 11}}], "zero_point_energy_meV_per_atom": 50.8, "vibrational_free_energy_meV_per_atom": {"50 K": 50, "100 K": 47, "200 K": 32, "298 K": 9, "600 K": -103, "1000 K": -308}, "vibrational_entropy_J_per_K_mol_atoms": {"50 K": 3.2, "100 K": 9.0, "200 K": 19.2, "298 K": 27.0, "600 K": 42.7, "1000 K": 55.1}, "isochoric_heat_capacity_J_per_K_mol_atoms": {"50 K": 5.4, "100 K": 11.4, "200 K": 17.9, "298 K": 20.9, "600 K": 23.7, "1000 K": 24.5}, "isochoric_specific_heat_at_298_K_J_per_g_K": 0.392, "mean_on_site_force_constant_N_per_m": {"Ca": 113, "Au": 572, "F": 147}, "rms_displacement_along_one_axis_at_298_K_Å": {"Ca": 0.105, "Au": 0.099, "F": 0.133}, "rms_displacement_along_one_axis_at_0_K_Å": {"Ca": 0.05, "Au": 0.034, "F": 0.066}, "rms_displacement_by_axis_at_298_K_Å": {"Ca": {"c": 0.097, "perpendicular to c": 0.109}, "Au": {"c": 0.106, "perpendicular to c": 0.096}, "F": {"c": 0.134, "perpendicular to c": 0.132}}}, "ground_state": {"method": "r²SCAN", "program": "dft", "energy_above_hull_meV_per_atom": 15, "magnetic_order": "none"}, "notes_on_the_results": {"notes": ["For the interpolation, each force constant, apart from the dipoles' part, which is summed by Ewald's method, is shared among its pair's periodic images, with weights that fall as the seventh power of their distance, and the shares are then adjusted to meet Born and Huang's conditions of rotational invariance and zero stress. That leaves the modes at the superlattice's own wavevectors as they were calculated.", "The zone's boundary is listed only where a wave doubles the cell. The softest mode there has 68% of its kinetic energy on Au and 25% on F. F moves furthest.", "The dispersion's lines are in the reciprocal axes of the conventional cell, and run from Γ up to the wave that doubles the primitive cell. A point with * is interpolated, which is least sure for the lowest branches, and can make a real mode imaginary, or an imaginary one real. At ζ = 0 the longitudinal modes have their shift for that direction.", "The remaining notes are on the crystal's structure and ground state.", "The crystal lies 15 meV per atom above another structure of this formula, one built by analogy with a form of CdAu₂F₈, in space group P4/mcc."]}, "run_times": {"this_property": ["r²SCAN single point, 11 runs (11 atoms, 128 k-points): 15 to 23 s each on 4 vCPUs (AMD EPYC), summing to 3.6 min.", "r²SCAN single point, 31 runs (22 atoms, 64 k-points): 11 to 18 s each on 16 vCPUs (AMD EPYC), summing to 7.5 min.", "r²SCAN DFPT permittivity and Born charges with their ground state (11 atoms, 5×5×5 k-mesh, further k-points of its own for the field's response): 14 s on 16 vCPUs (AMD EPYC).", "phonopy, phonon spectrum and thermal properties from given force constants (11 atoms): 4 s on 4 vCPUs (AMD EPYC).", "phonopy, phonon spectrum and thermal properties from given force constants (11 atoms): 14 s on 1 vCPU (Intel Xeon).", "phonopy, phonon density of states from given force constants (11 atoms): 6 s on 1 vCPU (Intel Xeon).", "phonopy, phonon dispersion from given force constants (11 atoms): 1 s on 1 vCPU (Intel Xeon).", "Together these used 2.3 vCPU-hours."]}}